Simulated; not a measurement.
{"formula": "In2SnTe4", "space_group": "I-4", "property": "Mössbauer parameters", "of": {"nucleus": "119Sn"}, "method": {"name": "r²SCAN+rVV10", "program": "dft", "known_error": "In our tests its isomer shifts missed 27 measured ones by 0.12 mm/s on average, and its splittings were typically a quarter off, and too large for tin(II)."}, "notes": ["The parameters are for atoms at rest. Velocities are for the γ ray of 23.87 keV. The splitting has the sign of eQVzz, for the excited level's tabulated quadrupole moment Q of −132 mb (Stone, IAEA, INDC(NDS)-0833, 2021).", "The isomer shift is against CaSnO₃ or SnO₂, from the density at the nucleus by a straight line that is fitted to the measured shifts of 27 sites. How well it ranks similar crystals hasn't been tested.", "Spin–orbit coupling is left out, which can move the gradients at and beside In, Sn and Te. In our tests it moved some heavy elements' by next to nothing, and Bi's in Bi₂Se₃ by over half."], "caution": "The crystal's structure or ground state is in some doubt; see the notes after the results.", "values": {"sites": {"Sn": {"isomer_shift_mm_per_s": 3.66, "quadrupole_splitting_mm_per_s": -0.59, "Vzz_1e21_V_per_m2": 7.09, "asymmetry": 0, "Vzz_axis": "along c"}}}, "structure": {"cell": {"a": 7.308, "c": 9.256}, "sites": [["In", "2a", 0, 0, 0], ["In", "2c", 0, 0.5, 0.25], ["Sn", "2b", 0, 0, 0.5], ["Te", "8g", 0.2224, 0.2401, 0.8422]], "relaxed_in": "r²SCAN+rVV10", "starting_structure": "a calculated one from the Open Quantum Materials Database"}, "ground_state": {"method": "r²SCAN+rVV10", "program": "dft", "energy_above_hull_meV_per_atom": 94, "magnetic_order": "none"}, "notes_on_the_results": {"notes": ["By Löwdin's projections, Sn's valence shell holds 1.91 s and 1.79 p electrons, of which the p orbital along the axis of Vzz holds 0.54 electrons, and the two across it 0.62 each on average. These counts move charge from anions to cations, so they compare only between sites with like neighbours, and to about 0.03 electron. In our tests an imbalance of under 0.2 electron followed the gradient poorly. In a few test crystals an s electron was worth about +3.6 mm/s of shift, and a p electron −0.4.", "The remaining notes are on the crystal's structure and ground state.", "The crystal's relaxation moved far from the starting structure.", "In r²SCAN+rVV10, a gap as narrow as this crystal's is often half the real one, or less."]}, "run_times": {"this_property": ["r²SCAN+rVV10 single point with electric field gradients (7 atoms, 144 k-points): 24 s on 4 vCPUs (AMD EPYC).", "r²SCAN+rVV10 single point (7 atoms, 144 k-points): 34 s on 4 vCPUs (AMD EPYC).", "Together these used 3.9 vCPU-minutes."]}}